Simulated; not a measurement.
{"formula": "RbBr6Cl", "space_group": "P1", "property": "band gap", "method": {"name": "HSE06, without phonons or spin–orbit coupling, but for the values that name the coupling", "program": "dft", "known_error": "In our tests on 150 semiconductors to which it gave 1 to 4 eV, HSE06 missed the measured gap by 0.3 eV on average, and was up to about 1 eV too narrow in ionic ones."}, "notes": ["HSE06's band edges were sought on its k-mesh, at points where the ground state's bands lie at or near their edges, and where its own levels pointed to a narrower gap. So a place that symmetry doesn't fix is usually taken from those bands, and is only rough.", "In our tests on 16 gaps under 4 eV, HSE06 with the coupling was 0.2 eV narrower than measured on average, and it can be 1 eV narrower in an ionic crystal.", "Coordinates of k are in the reciprocal axes of the conventional cell."], "caution": "The crystal's structure or ground state is in some doubt; see the notes after the results.", "values": {"band_gap_eV": 3.03, "gap_type": "direct", "valence_top_at": "near k = (0.3, 0.3, −0.05)", "conduction_bottom_at": "near k = (0.3, 0.3, −0.05)", "least_direct_gap_eV": 3.03, "band_gap_with_spin_orbit_eV": 2.95}, "structure": {"cell": {"a": 5.759, "b": 7.668, "c": 7.479, "alpha": 113.29, "beta": 90.96, "gamma": 106.7}, "sites": [["Rb", "1a", 0, 0, 0], ["Br", "1a", 0.2835, 0.742, 0.1617], ["Br", "1a", 0.8702, 0.5266, 1.0246], ["Br", "1a", 0.4868, -0.0316, 0.7226], ["Br", "1a", 0.5722, 0.642, 0.5781], ["Br", "1a", 0.6679, 1.1828, 0.3574], ["Br", "1a", 1.0907, 0.3982, 0.4654], ["Cl", "1a", 0.4091, 0.2932, 0.8657]], "relaxed_in": "r²SCAN+rVV10", "starting_structure": "a calculated one from the Open Quantum Materials Database"}, "ground_state": {"method": "r²SCAN+rVV10", "program": "dft", "energy_above_hull_meV_per_atom": 59, "band_gap_eV": 2.13, "magnetic_order": "none"}, "notes_on_the_results": {"notes": ["The gap with spin–orbit coupling is HSE06's, less the 0.08 eV that the coupling takes from the gap in r²SCAN on this structure.", "The remaining notes are on the crystal's structure and ground state.", "The crystal's relaxation moved far from the starting structure."]}, "run_times": {"this_property": ["HSE06 single point with band energies (8 atoms, 36 k-points, bands at 10 k-points): 42 s on 16 vCPUs (Intel Xeon).", "r²SCAN single point (8 atoms, 36 k-points): 11 s on 4 vCPUs (Intel Xeon).", "r²SCAN single point (8 atoms, 150 k-points): 10 s on 16 vCPUs (Intel Xeon).", "r²SCAN single point with band energies (8 atoms, 36 k-points, bands at 141 k-points): 10 s on 16 vCPUs (Intel Xeon).", "r²SCAN single point with band energies, 2 runs (8 atoms, 36 k-points): 19 s (bands at 30 k-points) and 21 s (bands at 46 k-points) on 4 vCPUs (Intel Xeon).", "r²SCAN+SOC single point with band energies (8 atoms, 36 k-points, with a search for the band edges over many further k-points): 38 s on 16 vCPUs (Intel Xeon).", "Together these used 30 vCPU-minutes.", "Of these, the runs added for a study of the band edges with spin–orbit coupling (methods run: r²SCAN, r²SCAN+SOC) used 19 vCPU-minutes.", "A calculation may also rest on runs that weren't added for it."]}}